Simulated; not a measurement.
{"material": "amorphous Zr₀.₉Si₀.₁O₁.₂₂N₀.₅₂ on monolayer MoS₂", "family": "amorphous insulators on monolayer channels", "design": {"channel": "MoS2", "host": "Zr", "guest": "Si", "share": 0.1, "nitrogen": 0.3}, "what": "one periodic stack of amorphous Zr₀.₉Si₀.₁O₁.₂₂N₀.₅₂ and monolayer MoS₂, with two interfaces", "formula": "Mo12Zr36H8N22O51S24Si4", "method": "A stack is periodic, with one perfect trigonal prismatic sheet of 12 formula units between the two faces of a film of the insulator. The film was melted and quenched alone by the learned potential PET-MAD, with every mass set to 25 u, and four hydrogens on each face, which extra anions balance (two H₂O in an oxide). Restraints kept it within 21 Å, the anions apart, and each hydrogen on an anion near its face. That potential, with D3's dispersion, laid the sheet on the film and set the stack's height. Then r²SCAN+rVV10 relaxed its atoms for up to about eight steps at Γ, and r²SCAN at one other k-point lined up the sheet and the film's middle by the potentials at their atoms. The insulator's edges are medians over 6 cells of the glass alone, which PET-MAD quenched and r²SCAN relaxed. They are from PBE0 with 1/ε∞ of exact exchange, in one snapshot of PET-MAD's zero-point and 300 K vibrations. The sheet is cut from the 2H crystal, as r²SCAN+rVV10 relaxes that. Its edges are the free sheet's in HSE06, each moved as spin–orbit coupling moves r²SCAN's. The code is our DFT code, but for the crystal, the spin–orbit shifts and the glass's ε∞, which are VASP's.", "check_against_measurements": {"summary": "This method failed its check, against 20 barriers for holes by photoemission on MoS₂ and WS₂ of one or more layers. A change of insulator was 1.31 eV off (root mean square), where 0.5 was allowed and predicting no change gives 1.28. The values were 1.0 eV off, and the worst, one each of TiO₂ and ZnO, 2.5 eV. Three changes of channel on silica were 0.95 eV off, against 0.57. Six conduction edges by internal photoemission were from 0.4 eV too low to 1.4 eV too high. These figures are from before hydrogen was tethered to the anions in the melt. The channel's gap, which the barrier for electrons subtracts, is unchecked, as are the density, the permittivity and the bonds.", "properties": {}}, "caveats": ["The barriers rest on the dipoles of the film's faces, which the potential and the assumed amount of hydrogen set, and the standard errors leave that out. The potential feels no long-range field, and nothing keeps a film unpolarised. So a stack's barriers are for the film's middle, between faces whose own can differ by 2 eV. An insulator that is grown on a sheet may meet it quite differently, and its screening of the sheet's gap isn't included.", "A stack has a gap if r²SCAN gives it over 0.3 eV at its one k-point. The others are averaged in, and the mean is unsound if they are the majority.", "By our own rule, a cell is partly crystallised if its cations' strongest Bragg peak is over half a perfect crystal's. Glassy ones have 0.15 to 0.4 of it, and some lie between.", "The hybrid's gaps of these glasses can miss those of real films by about 2 eV either way. Silica's is 9.9 eV against a measured 8.9 (Afanas'ev and Stesmans, 2000).", "The quick quench leaves defects in some films, such as molecules of water, or silicon with under four anions."], "against_photoemission": "This very pair wasn't compared. In the check's ZrO₂ on monolayer MoS₂, the barrier for holes is 1.51 eV below one group's measured value. In the check's ZrO₂ on multilayer MoS₂, the barrier for holes is 0.23 eV above one group's measured value. Those two groups' measurements conflict by about 1.7 eV, once the calculated change with thickness is allowed for. Nitrogen moves the valence edge, and this design may miss by another amount.", "this_stack": {"electron_barrier_ev": 2.065, "hole_barrier_ev": -0.095, "r2scan_gap_at_one_k_point_ev": 1.1}, "mean_of_all_stacks": {"electron_barrier_ev": 1.735, "hole_barrier_ev": 0.237, "percent_with_a_gap": 100.0}, "partly_crystallised": false, "strongest_bragg_peak_of_the_cations": 0.285, "closest_pair_across_without_hydrogen": {"atoms": "S–N", "angstrom": 3.03}, "hydrogens_on_no_anion": 0, "oxygens_with_two_or_more_hydrogens": 0, "silicons_with_under_four_anions": 0, "quench_ps": 14.1, "structure_from_learned_potential": {"lattice_angstrom": [[11.0, 0.0, 0.0], [-5.5, 9.526, 0.0], [0.0, 0.0, 23.592]], "sites_fractional": [["Mo", 0.1687, 0.6611, 0.0651], ["S", 0.8315, 0.3256, 0.999], ["S", 0.8324, 0.327, 0.1304], ["Mo", 0.3328, 0.9933, 0.0643], ["S", 0.0009, 0.6603, 0.9989], ["S", 0.0001, 0.6591, 0.1293], ["Mo", 0.1668, 0.1612, 0.0646], ["S", 0.8329, 0.8278, 0.9984], ["S", 0.8314, 0.8284, 0.1297], ["Mo", 0.3348, 0.4945, 0.0655], ["S", 0.0004, 0.1613, 0.9985], ["S", 0.9997, 0.16, 0.1305], ["Mo", 0.4998, 0.8271, 0.0646], ["S", 0.1698, 0.4952, 0.0004], ["S", 0.1673, 0.4943, 0.1313], ["Mo", 0.4994, 0.3278, 0.0639], ["S", 0.1664, 0.9946, 0.9984], ["S", 0.1664, 0.9944, 0.1305], ["Mo", 0.6651, 0.6605, 0.0641], ["S", 0.3326, 0.3279, 0.9988], ["S", 0.3337, 0.3272, 0.1307], ["Mo", 0.8329, 0.9947, 0.0641], ["S", 0.4991, 0.6604, 0.9984], ["S", 0.5005, 0.6619, 0.1306], ["Mo", 0.6663, 0.1595, 0.0643], ["S", 0.333, 0.8264, 0.9987], ["S", 0.334, 0.8281, 0.131], ["Mo", 0.832, 0.4926, 0.0641], ["S", 0.4996, 0.16, 0.9981], ["S", 0.5009, 0.1621, 0.1293], ["Mo", 0.9997, 0.8278, 0.0643], ["S", 0.6661, 0.4941, 0.9981], ["S", 0.6663, 0.494, 0.1296], ["Mo", 0.0001, 0.3271, 0.065], ["S", 0.6659, 0.9931, 0.9984], ["S", 0.6668, 0.9944, 0.1304], ["O", 0.4924, 0.553, 0.5088], ["O", 0.4751, 0.872, 0.6488], ["O", 0.1976, 0.2749, 0.497], ["N", 0.9331, 0.2962, 0.7668], ["N", 0.3991, 0.6151, 0.602], ["O", 0.9093, 0.727, 0.2422], ["Si", 0.8504, 0.5626, 0.5555], ["Zr", 0.5962, 0.9258, 0.3722], ["N", 0.8219, 0.4732, 0.7273], ["O", 0.4792, 0.2228, 0.526], ["Zr", 0.4176, 0.5412, 0.8119], ["O", 0.0695, 0.1182, 0.815], ["O", 0.3747, 0.9239, 0.85], ["O", 0.6842, 0.1039, 0.3156], ["O", 0.8299, 0.7447, 0.462], ["Zr", 0.3852, 0.0049, 0.6961], ["N", 0.3091, 0.436, 0.7455], ["Zr", 0.2319, 0.2256, 0.7655], ["N", 0.8031, 0.9702, 0.7396], ["N", 0.0081, 0.4092, 0.8878], ["Zr", 0.6006, 0.6368, 0.5928], ["O", 0.6069, 0.7386, 0.3542], ["Zr", 0.8852, 0.103, 0.8033], ["O", 0.8671, 0.5164, 0.4921], ["N", 0.3765, 0.8106, 0.3672], ["Zr", 0.024, 0.1889, 0.4426], ["O", 0.0959, 0.1962, 0.3605], ["O", 0.7544, 0.3983, 0.2702], ["O", 0.8621, 0.2473, 0.6601], ["Zr", 0.0308, 0.6669, 0.7224], ["O", 0.5454, 0.5011, 0.3998], ["O", 0.864, 0.1876, 0.4002], ["O", 0.3659, 0.3295, 0.8376], ["O", 0.2398, 0.933, 0.5024], ["Zr", 0.6667, 0.0052, 0.5044], ["Zr", 0.8773, 0.3796, 0.439], ["Zr", 0.1947, 0.5963, 0.3631], ["O", 0.9033, 0.1024, 0.5188], ["Zr", 0.5972, 0.2329, 0.3057], ["O", 0.8408, 0.9773, 0.2996], ["O", 0.1276, 0.7219, 0.4231], ["N", 0.1069, 0.5051, 0.6827], ["O", 0.9415, 0.5209, 0.5986], ["Zr", 0.6281, 0.6778, 0.4443], ["O", 0.3118, 0.6322, 0.4575], ["N", 0.868, 0.6888, 0.3504], ["O", 0.2904, 0.499, 0.3328], ["O", 0.6917, 0.8131, 0.5448], ["O", 0.2906, 0.5891, 0.8559], ["Zr", 0.8906, 0.8883, 0.687], ["Si", 0.0926, 0.5296, 0.6114], ["Zr", 0.2773, 0.7412, 0.8119], ["O", 0.0665, 0.3936, 0.459], ["N", 0.0992, 0.2363, 0.6832], ["N", 0.6847, 0.7376, 0.6716], ["O", 0.9347, 0.7404, 0.5596], ["Zr", 0.8836, 0.4299, 0.8129], ["Zr", 0.2792, 0.4853, 0.5153], ["N", 0.5225, 0.9998, 0.4445], ["N", 0.6853, 0.4985, 0.5818], ["N", 0.6739, 0.2828, 0.8144], ["Zr", 0.782, 0.7717, 0.2955], ["Zr", 0.9075, 0.1737, 0.3159], ["O", 0.6874, 0.3176, 0.3871], ["Zr", 0.3281, 0.8251, 0.4612], ["N", 0.1513, 0.9507, 0.3442], ["Zr", 0.9267, 0.5769, 0.2987], ["Zr", 0.0559, 0.1854, 0.5953], ["Zr", 0.2681, 0.159, 0.3558], ["O", 0.2997, 0.2816, 0.5953], ["Zr", 0.5948, 0.8596, 0.7162], ["Si", 0.007, 0.3262, 0.6996], ["N", 0.6068, 0.6154, 0.2575], ["N", 0.5715, 0.0383, 0.7437], ["O", 0.044, 0.0042, 0.454], ["O", 0.3312, 0.0264, 0.6156], ["Zr", 0.6907, 0.5666, 0.7222], ["Zr", 0.0153, 0.8157, 0.4079], ["O", 0.6121, 0.5737, 0.7937], ["O", 0.0989, 0.0246, 0.5639], ["O", 0.8821, 0.733, 0.7391], ["O", 0.8943, 0.9865, 0.6144], ["Zr", 0.2698, 0.1362, 0.5129], ["O", 0.7314, 0.0521, 0.8584], ["Zr", 0.4741, 0.5109, 0.3243], ["O", 0.5612, 0.2222, 0.6656], ["O", 0.4339, 0.0471, 0.2544], ["Zr", 0.1511, 0.8604, 0.5893], ["O", 0.999, 0.3022, 0.254], ["Zr", 0.7211, 0.2515, 0.7158], ["O", 0.972, 0.4674, 0.3613], ["Zr", 0.2871, 0.8905, 0.3116], ["N", 0.1252, 0.4056, 0.5818], ["O", 0.4352, 0.0997, 0.3603], ["N", 0.057, 0.6367, 0.8044], ["O", 0.4278, 0.3048, 0.3052], ["O", 0.3455, 0.1977, 0.4338], ["N", 0.1473, 0.6833, 0.2943], ["O", 0.3141, 0.1163, 0.7365], ["Zr", 0.8975, 0.9026, 0.5237], ["Zr", 0.5738, 0.0755, 0.8308], ["Si", 0.3884, 0.7641, 0.5964], ["O", 0.4642, 0.7386, 0.7752], ["O", 0.724, 0.2198, 0.4896], ["O", 0.0669, 0.8458, 0.6657], ["Zr", 0.5075, 0.3106, 0.6054], ["O", 0.501, 0.4586, 0.6614], ["Zr", 0.2956, 0.4383, 0.6584], ["N", 0.211, 0.7042, 0.5905], ["N", 0.6958, 0.9013, 0.4421], ["O", 0.4611, 0.8576, 0.5383], ["Zr", 0.5405, 0.1918, 0.4422], ["O", 0.2585, 0.8117, 0.7302], ["H", 0.6161, 0.5618, 0.2243], ["H", 0.4384, 0.0421, 0.2136], ["H", 0.9143, 0.7322, 0.2015], ["H", 0.0585, 0.3665, 0.2254], ["H", 0.1124, 0.4569, 0.8753], ["H", 0.0093, 0.4743, 0.9189], ["H", 0.444, 0.3153, 0.8457], ["H", 0.9823, 0.3183, 0.9085]]}, "structure_after_r2scan": {"lattice_angstrom": [[11.0, 0.0, 0.0], [-5.5, 9.526, 0.0], [0.0, 0.0, 23.592]], "sites_fractional": [["Mo", 0.1526, 0.5934, 0.0602], ["S", 0.8187, 0.2596, 0.9937], ["S", 0.8172, 0.2592, 0.1262], ["Mo", 0.3177, 0.9258, 0.0587], ["S", 0.9851, 0.5938, 0.9944], ["S", 0.9844, 0.5927, 0.126], ["Mo", 0.1517, 0.0933, 0.0594], ["S", 0.8185, 0.7607, 0.9928], ["S", 0.8163, 0.7604, 0.1243], ["Mo", 0.3199, 0.4267, 0.0603], ["S", 0.9855, 0.095, 0.9932], ["S", 0.9846, 0.0926, 0.126], ["Mo", 0.4848, 0.7595, 0.0593], ["S", 0.1547, 0.4268, 0.9953], ["S", 0.153, 0.4271, 0.1267], ["Mo", 0.485, 0.2602, 0.0587], ["S", 0.1511, 0.9267, 0.9928], ["S", 0.1522, 0.927, 0.1256], ["Mo", 0.651, 0.5931, 0.0588], ["S", 0.3181, 0.2601, 0.9931], ["S", 0.319, 0.2589, 0.1259], ["Mo", 0.8181, 0.9276, 0.0589], ["S", 0.4842, 0.5926, 0.9928], ["S", 0.486, 0.5939, 0.1259], ["Mo", 0.6521, 0.0927, 0.0589], ["S", 0.3175, 0.7585, 0.993], ["S", 0.3193, 0.7611, 0.1259], ["Mo", 0.8175, 0.4259, 0.0597], ["S", 0.4853, 0.0928, 0.9921], ["S", 0.4853, 0.0931, 0.1239], ["Mo", 0.9851, 0.7608, 0.0595], ["S", 0.652, 0.4266, 0.9926], ["S", 0.6507, 0.4266, 0.1253], ["Mo", 0.9853, 0.2603, 0.0604], ["S", 0.6508, 0.9257, 0.9927], ["S", 0.6516, 0.9266, 0.1256], ["O", 0.4942, 0.569, 0.5095], ["O", 0.4757, 0.8909, 0.6506], ["O", 0.1982, 0.2914, 0.5021], ["N", 0.9282, 0.3132, 0.7674], ["N", 0.4029, 0.6351, 0.6021], ["O", 0.9213, 0.7513, 0.2447], ["Si", 0.8538, 0.5837, 0.5569], ["Zr", 0.6109, 0.9478, 0.3726], ["N", 0.8211, 0.4924, 0.7289], ["O", 0.4844, 0.2428, 0.5276], ["Zr", 0.4204, 0.5616, 0.8144], ["O", 0.0732, 0.1494, 0.8184], ["O", 0.3753, 0.9429, 0.853], ["O", 0.6929, 0.1329, 0.3172], ["O", 0.8306, 0.762, 0.4632], ["Zr", 0.3846, 0.0233, 0.6958], ["N", 0.3185, 0.4583, 0.7465], ["Zr", 0.2331, 0.2453, 0.7664], ["N", 0.8047, 0.9884, 0.7424], ["N", 0.0099, 0.4241, 0.8856], ["Zr", 0.6055, 0.6591, 0.5938], ["O", 0.6098, 0.7531, 0.3555], ["Zr", 0.8848, 0.1232, 0.8057], ["O", 0.8766, 0.5384, 0.494], ["N", 0.385, 0.8322, 0.3688], ["Zr", 0.0322, 0.209, 0.4445], ["O", 0.0999, 0.2139, 0.3624], ["O", 0.7618, 0.4215, 0.2698], ["O", 0.865, 0.2675, 0.6608], ["Zr", 0.0308, 0.6858, 0.723], ["O", 0.551, 0.5169, 0.3999], ["O", 0.8691, 0.2073, 0.4039], ["O", 0.374, 0.3493, 0.8375], ["O", 0.2399, 0.9496, 0.5018], ["Zr", 0.6714, 0.0262, 0.5053], ["Zr", 0.8837, 0.4008, 0.4403], ["Zr", 0.2024, 0.6124, 0.3681], ["O", 0.9082, 0.1244, 0.5198], ["Zr", 0.6044, 0.2582, 0.3077], ["O", 0.8297, 0.9932, 0.311], ["O", 0.1319, 0.7336, 0.4254], ["N", 0.1078, 0.5239, 0.6845], ["O", 0.9461, 0.5459, 0.601], ["Zr", 0.6293, 0.694, 0.4451], ["O", 0.3231, 0.656, 0.4577], ["N", 0.8761, 0.708, 0.3534], ["O", 0.296, 0.5174, 0.3338], ["O", 0.6936, 0.8358, 0.5468], ["O", 0.289, 0.6073, 0.8576], ["Zr", 0.8931, 0.9084, 0.6887], ["Si", 0.0957, 0.5497, 0.6131], ["Zr", 0.2775, 0.7612, 0.8135], ["O", 0.0818, 0.4203, 0.4561], ["N", 0.1041, 0.2593, 0.6857], ["N", 0.6868, 0.7598, 0.6735], ["O", 0.935, 0.7612, 0.56], ["Zr", 0.8795, 0.4487, 0.8135], ["Zr", 0.2817, 0.5053, 0.516], ["N", 0.5317, 0.0242, 0.4444], ["N", 0.6888, 0.5204, 0.582], ["N", 0.6674, 0.3055, 0.8156], ["Zr", 0.7916, 0.7931, 0.2998], ["Zr", 0.9122, 0.1976, 0.3198], ["O", 0.6973, 0.3439, 0.3891], ["Zr", 0.3367, 0.848, 0.4619], ["N", 0.1611, 0.9685, 0.3484], ["Zr", 0.9346, 0.5962, 0.3012], ["Zr", 0.0616, 0.2062, 0.596], ["Zr", 0.2751, 0.1787, 0.3568], ["O", 0.3045, 0.3011, 0.5988], ["Zr", 0.5962, 0.8787, 0.7183], ["Si", 0.0084, 0.3454, 0.7012], ["N", 0.6202, 0.6394, 0.258], ["N", 0.5733, 0.059, 0.7452], ["O", 0.0445, 0.0216, 0.455], ["O", 0.3298, 0.0423, 0.6151], ["Zr", 0.6898, 0.5871, 0.7255], ["Zr", 0.0238, 0.8335, 0.4117], ["O", 0.6179, 0.6025, 0.7974], ["O", 0.1011, 0.0425, 0.5643], ["O", 0.884, 0.7528, 0.7406], ["O", 0.9006, 0.0093, 0.6162], ["Zr", 0.2748, 0.1538, 0.5152], ["O", 0.7327, 0.0795, 0.8611], ["Zr", 0.4813, 0.5309, 0.3247], ["O", 0.5617, 0.2366, 0.665], ["O", 0.4409, 0.0689, 0.2565], ["Zr", 0.1497, 0.8755, 0.5897], ["O", 0.0098, 0.3118, 0.2527], ["Zr", 0.7226, 0.2704, 0.715], ["O", 0.979, 0.4765, 0.3593], ["Zr", 0.294, 0.9065, 0.3128], ["N", 0.1277, 0.4259, 0.5828], ["O", 0.4439, 0.1278, 0.3625], ["N", 0.0565, 0.6545, 0.8051], ["O", 0.4342, 0.3268, 0.3051], ["O", 0.3462, 0.2174, 0.4358], ["N", 0.1542, 0.7007, 0.2968], ["O", 0.3132, 0.1342, 0.7364], ["Zr", 0.8988, 0.923, 0.5243], ["Zr", 0.5729, 0.0979, 0.8314], ["Si", 0.3924, 0.7847, 0.5974], ["O", 0.4648, 0.7586, 0.7778], ["O", 0.7319, 0.2443, 0.4906], ["O", 0.0691, 0.8632, 0.6661], ["Zr", 0.5123, 0.3329, 0.6065], ["O", 0.5077, 0.4818, 0.6624], ["Zr", 0.2997, 0.4593, 0.66], ["N", 0.215, 0.7234, 0.5917], ["N", 0.7021, 0.9206, 0.4433], ["O", 0.4653, 0.8806, 0.5397], ["Zr", 0.5467, 0.2155, 0.4436], ["O", 0.2598, 0.8312, 0.7322], ["H", 0.6336, 0.5811, 0.2276], ["H", 0.4568, 0.0649, 0.2163], ["H", 0.9061, 0.7375, 0.2044], ["H", 0.0906, 0.4056, 0.2503], ["H", 0.1148, 0.4764, 0.8726], ["H", 0.0113, 0.4815, 0.9198], ["H", 0.4578, 0.3407, 0.8382], ["H", 0.9846, 0.3282, 0.9013]]}, "definitions": "The barrier for holes is the channel's valence edge less the insulator's, and that for electrons is the insulator's conduction edge less the channel's. By our own rule, the glass's valence edge passes over one filled level for every 20 anions, which in oxides usually puts it 0.2 to 0.7 eV under the highest, and with nitrogen can put it further. Its conduction edge passes over up to as many empty levels that are spread over fewer than ten atoms.", "run_times": ["r²SCAN and HSE06 on the channel in our DFT code, 2 runs (3 to 12 atoms): 8 to 30 s each on 16 vCPUs (AMD EPYC, Intel Xeon).", "melt, quench and vibrations of the glass with PET-MAD, 6 runs (104 atoms): 946 to 2,155 s each on 4 vCPUs (AMD EPYC, Intel Xeon).", "r²SCAN relaxation of the glass in our DFT code, 6 runs (104 atoms): 159 to 1,494 s each on 16 vCPUs (AMD EPYC, Intel Xeon).", "levels of the glass in our DFT code, once with HSE06 and twice with dielectric-dependent PBE0, 6 runs (104 atoms): 212 to 431 s each on 16 vCPUs (AMD EPYC).", "melt and quench of the film with PET-MAD, 16 runs (121 atoms): 1,319 to 2,194 s each on 4 vCPUs (AMD EPYC, Intel Xeon).", "relaxation of the sheet on the film with PET-MAD and D3, 16 runs (157 atoms): 412 to 979 s each on 4 vCPUs (AMD EPYC).", "r²SCAN+rVV10 relaxation of the stack in our DFT code, 16 runs (157 atoms): 68 to 267 s each on 16 vCPUs (AMD EPYC, Intel Xeon)."]}